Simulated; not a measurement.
{"formula": "Rh2CrSn", "space_group": "I4/mmm", "property": "Mössbauer parameters", "of": {"nucleus": "119Sn"}, "method": {"name": "r²SCAN", "program": "dft", "known_error": "In our tests its isomer shifts missed 27 measured ones by 0.12 mm/s on average, and its splittings were typically a quarter off, and too large for tin(II)."}, "notes": ["The parameters are for atoms at rest. The splitting has the sign of eQVzz, for the excited nucleus's tabulated quadrupole moment Q of −132 mb (Stone, IAEA, INDC(NDS)-0833, 2021).", "The hyperfine field rests on the calculated magnetic order, leaves out its orbital and dipolar parts, and isn't given as a value. At Sb in Pd₂MnSb it was 15% too large (Phys. Rev. C 13, OSTI 7362589).", "The isomer shift is against CaSnO₃ or SnO₂, from the density at the nucleus by a straight line that is fitted to measured shifts. How well it ranks similar crystals hasn't been tested.", "Spin–orbit coupling is left out, which can move the gradients at and beside Sn. In our tests it moved some heavy elements' by next to nothing, and Bi's in Bi₂Se₃ by over half.", "The gradients are those of the magnetic state, whose order, uneven filling of the orbitals or slight distortion can give a site a gradient or an asymmetry that the structure's symmetry forbids.", "The remaining notes are on the crystal's structure and ground state.", "r²SCAN can give a metal moments that are too large, or that the real one lacks, and can choose the wrong order."], "values": {"sites": {"Sn": {"isomer_shift_mm_per_s": 1.34, "quadrupole_splitting_mm_per_s": 0.15, "Vzz_1e21_V_per_m2": -1.81, "asymmetry": 0, "Vzz_axis": "along c", "contact_hyperfine_field_T": null}}}, "structure": {"cell": {"a": 4.108, "c": 7.174}, "sites": [["Rh", "4d", 0, 0.5, 0.25], ["Cr", "2a", 0, 0, 0], ["Sn", "2b", 0, 0, 0.5]], "relaxed_in": "r²SCAN", "starting_structure": "a calculated one from the Materials Project"}, "ground_state": {"method": "r²SCAN", "program": "dft", "energy_above_hull_meV_per_atom": 0, "magnetic_order": "antiferromagnetic"}, "notes_on_the_results": {"notes": ["At Sn the calculation gives a contact hyperfine field of size 0.2 T.", "By Löwdin's projections, Sn's valence shell holds 1.32 s and 2.87 p electrons, of which the p orbital along the axis of Vzz holds 0.97 electrons, and the two across it 0.95 each on average. These counts move charge from anions to cations, so they compare only between sites with like neighbours, and to about 0.03 electron. So small an imbalance says little about the gradient. In a few test crystals an s electron was worth about +3.6 mm/s of shift, and a p electron −0.4."]}, "run_times": {"this_property": ["r²SCAN single point with electric field gradients, 2 runs (8 atoms, spin-polarised): 9 s (1,452 k-points) and 14 s (3,136 k-points) on 16 vCPUs (AMD EPYC).", "r²SCAN single point (8 atoms, 720 k-points, spin-polarised): 26 s on 4 vCPUs (AMD EPYC).", "Together these used 7.9 vCPU-minutes."]}}